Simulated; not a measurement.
{"formula": "MgHgNiF6", "space_group": "P-31c", "property": "effective masses", "method": {"name": "r²SCAN+U without spin–orbit coupling or phonons, as the bare bands' conductivity masses, averaged over each edge's carriers at 300 K", "program": "The DFT code and BoltzTraP2 26.3.1"}, "notes": ["A carrier's mass is the harmonic mean over directions.", "The distance to the next band is the least at one k-point, among the states within 0.1 eV of the edge.", "Spin–orbit coupling on its heavy atoms can change the masses markedly.", "The moments are held in their order, which a real crystal may have lost at 300 K. Another order, even of nearly the same energy, can halve or double a heavy mass.", "These masses can depend strongly on the U, and with the same U two codes differed by a quarter in one of our tests. Real carriers in such a crystal may hop as small polarons, which are left out.", "Coordinates of k are in the reciprocal axes of the conventional cell.", "The remaining notes are on the crystal's structure and ground state.", "In our tests on five chlorides and bromides, the gap in r²SCAN with a U was up to 1.5 eV too narrow. We have tested no fluoride, whose gap may be several eV too narrow.", "r²SCAN+U can choose the wrong magnetic order, or give one to a crystal that really has none."], "caution": "Some of these results are doubtful; see the notes after them.", "values": {"electron_mass_mₑ": 0.57, "electron_masses_by_direction_mₑ": {"in the ab plane": 0.58, "along c": 0.56}, "electron_density_of_states_mass_mₑ": 0.56, "effective_density_of_conduction_states_at_300_K_per_cm3": 1.1e+19, "conduction_bottom_at": "Γ", "distance_to_the_next_conduction_band_of_its_spin_eV": 1.07, "hole_mass_mₑ": 7.9, "hole_masses_by_direction_mₑ": {"in the ab plane": 11, "along c": 5.3}, "hole_density_of_states_mass_mₑ": 14, "effective_density_of_valence_states_at_300_K_per_cm3": 1.2e+21, "valence_top_at": "near k = (0, 0, 0.43)", "distance_to_the_next_valence_band_of_its_spin_eV": 0.0}, "structure": {"cell": {"a": 5.233, "c": 9.73}, "sites": [["Mg", "2c", "1/3", "2/3", 0.25], ["Hg", "2b", 0, 0, 0], ["Ni", "2d", "2/3", "1/3", 0.25], ["F", "12i", 0.0028, 0.3607, 0.1398]], "relaxed_in": "r²SCAN+U (U = 2.4 eV on Ni)", "starting_structure": "a calculated one from the Alexandria database"}, "ground_state": {"method": "r²SCAN+U", "program": "dft", "energy_above_hull_meV_per_atom": 29, "magnetic_order": "antiferromagnetic", "kind_of_order_is_decided_in_this_method": false}, "notes_on_the_results": {"notes": ["The remaining notes are on the crystal's structure and ground state.", "The magnetic order is undecided, since the lowest states are too close to rank with confidence.", "The gap depends on the order: in r²SCAN+U and on the same k-points, another state, with a net moment of 2.0 μB per formula unit, has a gap that is 0.09 eV narrower."], "on_the_method": {"known_error": "We have no test on magnets or on bands as narrow as its holes', whose masses depend strongly on the functional and the U, and whose real carriers often hop as small polarons."}}, "run_times": {"this_property": ["r²SCAN+U single point with band energies, 6 runs (18 atoms, 196 k-points, spin-polarised): from 18 s (bands at 1 k-point) to 2.6 min (bands at 320 k-points) on 16 vCPUs (Intel Xeon), summing to 7.1 min.", "BoltzTraP2, band interpolation and Boltzmann transport (18 atoms, 12 bands, 182 irreducible k-points): 10 s on 4 vCPUs (AMD EPYC).", "Together these used 1.9 vCPU-hours."]}}